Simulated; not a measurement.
{"material": "amorphous Ge₃₃As₂₇Te₂₂Se₁₈", "family": "selector and phase-change alloys", "design": {"base": "Ge", "second": "Se", "second_percent": 18, "third": "Te", "third_percent": 22, "fourth": "As", "fourth_percent": 27}, "nominal_atomic_percent": {"As": 27.0, "Ge": 33.0, "Se": 18.0, "Te": 22.0}, "method": "One cell of this glass, which learned potentials quenched from the melt and DFT then relaxed. One cell's values scatter about the glass's. The melts were cooled under a load, which was chosen to bring six trial glasses near their measured densities. So fast a quench leaves more disorder than a real glass has, and the composition may really crystallise or unmix. The cells were relaxed in r²SCAN+rVV10 at one k-point, without spin, first by VASP and then more tightly by our DFT code, which moved this cell's atoms by up to 0.15 Å. The density, the neighbours, the spectrum and HSE06's levels are our DFT code's, of the cells as it left them. The moduli, the formation energy and any dielectric constant are VASP's, of the cells as VASP had left them. A cell counts as relaxed if no force is over 0.15 eV/Å. A learned potential proposes how the ions follow a strain or a field, and directions in which it slides are pinned. That can leave one cell's modulus a fifth too high. The moduli are Voigt's averages, an upper bound. Neighbours are counted within 0.4 Å of the sum of their covalent radii but not across four-membered rings, and their means are over the atoms. The mean bond length averages each kind of bond's median. The formation energy is from the elements' crystals and molecules, whose runs had their own cutoff and k-meshes, with no correction. The electrons' responses are plain r²SCAN's. The spectrum is our DFT code's, of independent electrons on a 2×2×2 mesh, with the empty bands raised by HSE06's shift. Tauc's line is fitted where α is 100,000 to 400,000 per cm. The index is at 1550 nm, from that spectrum alone. The index leaves out the defects' absorption, below the Tauc gap or under 0.25 eV in r²SCAN. From that cut up to the foot of the range of Tauc's fit, or to 0.2 eV above the cut if that is higher, ε₂ is capped by a curve of Tauc's form, (1 − cut/E)², which is scaled to meet the spectrum there, so that ε₂ falls to zero with no step. That shape is a choice. The cut, and the share of ε₂ that the cap keeps, are the whole glass's. A nearly gapless cell's index can be a fifth from the others'. In plain r²SCAN this cell's gap is 0.32 eV at Γ, but 0.12 eV on the spectrum's mesh, so a gap at Γ overstates its band gap.", "check_against_measurements": {"summary": "Against measurements on chalcogenide films and glasses, this method's mean error, and its root-mean-square error in a change, were: density 3% low and 4% (32 cases, and 1 with no value); Young's modulus 14% low and 20% (32 cases); index 7% high and 11% (18 cases); dielectric constant κ 4% high and 24% (8 cases, and 2 with no value); Tauc gap 22% low and 29% (27 cases). Over amorphous materials of all sorts, they were 1% high and 2% for 50 bond lengths, and 1% high and 13% for 53 coordination numbers. Between like materials the Tauc gap did no better than predicting no change. There were too few cases to judge dielectric constant κ. No formation energy or thermal conductivity was compared. The check didn't have the cap on the spectrum, or our DFT code's relaxation, spectra and levels, so the errors with those are untested.", "properties": {"density": {"bar": "met", "least_change_taken_as_resolved": "10%"}, "Young's modulus": {"bar": "missed, with an error in a change of 20%, against a bar of 13% and 44% for predicting no change", "least_change_taken_as_resolved": "22%"}, "refractive index": {"bar": "missed, with an error in a change of 11%, against a bar of 3.5% and 22% for predicting no change", "least_change_taken_as_resolved": "13%"}, "mean bond length": {"bar": "missed, with an error in a change of 2.7% among films, against a bar of 2% and 22% for predicting no change", "least_change_taken_as_resolved": "4%"}, "mean coordination number": {"bar": "missed, with an error in a change of 13% (15% among films), against a bar of 10% and 69% for predicting no change", "least_change_taken_as_resolved": "17%"}}, "failed": {"Tauc gap, between like materials": "an error in a change of 29%, against a bar of 9% and 24% for predicting no change"}}, "atoms_in_the_cell": {"As": 26, "Ge": 33, "Se": 18, "Te": 22}, "density_g_per_cm3": 5.076, "youngs_modulus_gpa": null, "mean_coordination": 2.909, "mean_bond_length_angstrom": 2.523, "formation_energy_ev_per_atom": 0.005, "refractive_index": 3.926, "tauc_gap_ev": 0.664, "bulk_modulus_gpa": null, "shear_modulus_gpa": null, "hse06_gap_between_levels_at_gamma_ev": 0.439, "failures": ["It gave no response to a field. As VASP had left it, its gap in r²SCAN is under 0.25 eV, which is too narrow for a finite field."], "structure_from_the_learned_potential": {"cubic_cell_side_angstrom": 14.147, "positions_angstrom": {"As": [[11.783, 14.056, 1.756], [0.288, 10.589, 12.275], [6.459, 0.964, 9.083], [12.786, 6.249, 3.89], [8.424, 7.87, 13.17], [9.868, 8.735, 6.766], [11.211, 7.446, 8.427], [0.588, 13.034, 12.386], [2.321, 8.281, 5.28], [1.462, 0.021, 6.072], [6.164, 4.463, 6.838], [13.649, 6.157, 11.613], [9.629, 1.164, 2.105], [10.866, 12.467, 0.043], [4.009, 8.99, 12.239], [1.297, 13.626, 0.606], [9.739, 6.785, 10.301], [9.321, 10.867, 7.914], [7.084, 8.646, 0.955], [9.688, 3.882, 8.23], [4.651, 6.683, 3.164], [11.624, 5.186, 5.825], [9.645, 4.037, 4.87], [9.409, 5.558, 1.605], [10.403, 4.389, 10.555], [12.277, 9.229, 9.795]], "Ge": [[12.286, 13.48, 12.464], [11.66, 7.644, 11.555], [9.323, 1.565, 13.817], [2.725, 1.024, 13.384], [4.993, 12.405, 13.843], [4.422, 11.337, 6.877], [6.904, 7.486, 9.546], [4.167, 1.601, 8.36], [3.063, 8.533, 2.938], [12.489, 10.538, 0.047], [7.344, 3.237, 8.669], [5.652, 6.616, 0.905], [9.638, 12.424, 5.965], [12.808, 4.156, 2.634], [7.242, 4.631, 1.124], [1.854, 10.134, 10.13], [2.154, 9.807, 13.692], [5.932, 10.083, 13.385], [5.112, 1.642, 1.862], [0.988, 6.192, 4.837], [10.392, 1.586, 7.784], [7.093, 9.737, 8.206], [2.041, 10.573, 6.334], [3.653, 0.516, 5.151], [10.435, 3.503, 2.589], [4.78, 4.899, 8.891], [11.546, 12.275, 3.436], [13.312, 3.411, 6.051], [6.062, 1.601, 11.598], [11.015, 8.78, 3.511], [13.844, 2.22, 0.11], [2.916, 11.769, 0.774], [4.749, 7.268, 6.229]], "Se": [[8.065, 3.552, 13.269], [4.145, 2.779, 0.042], [6.568, 4.665, 10.477], [12.791, 4.511, 10.086], [13.97, 2.479, 3.923], [3.182, 3.344, 9.696], [1.215, 12.156, 4.767], [6.504, 3.238, 2.971], [12.019, 12.734, 5.706], [4.216, 13.784, 11.953], [0.517, 10.884, 8.138], [13.673, 4.632, 0.493], [3.998, 2.606, 6.193], [11.982, 9.11, 5.712], [3.081, 1.062, 2.932], [5.885, 9.528, 5.954], [7.443, 6.478, 7.288], [1.132, 2.297, 12.202]], "Te": [[8.021, 10.098, 11.81], [11.651, 1.885, 12.49], [6.507, 13.627, 1.463], [0.402, 7.854, 9.618], [4.248, 10.825, 2.805], [9.141, 11.187, 3.619], [5.301, 11.324, 9.324], [12.966, 1.546, 7.83], [9.0, 0.896, 5.664], [11.032, 8.25, 14.046], [11.721, 12.594, 10.087], [1.008, 4.93, 7.077], [8.742, 6.421, 4.007], [8.019, 13.922, 12.407], [9.432, 14.04, 9.54], [1.288, 7.933, 1.099], [13.249, 10.424, 2.628], [4.051, 7.408, 8.921], [4.321, 6.479, 12.819], [2.704, 4.926, 3.245], [2.459, 13.744, 8.499], [5.713, 13.177, 5.542]]}}, "structure_relaxed_by_dft": {"cubic_cell_side_angstrom": 14.103, "positions_angstrom": {"As": [[11.811, 13.978, 1.802], [0.386, 10.527, 12.189], [6.486, 1.055, 8.952], [12.859, 6.038, 4.004], [8.478, 7.589, 13.14], [9.692, 8.838, 6.507], [10.919, 7.428, 8.177], [0.619, 12.985, 12.195], [2.077, 8.33, 5.172], [1.416, 0.003, 6.016], [6.182, 4.635, 6.816], [13.616, 6.386, 11.343], [9.592, 1.03, 2.167], [10.914, 12.39, 0.114], [4.234, 9.04, 12.215], [1.431, 13.588, 0.401], [9.643, 6.839, 10.238], [9.207, 10.889, 7.801], [7.221, 8.349, 1.047], [9.68, 3.923, 8.264], [4.644, 6.587, 3.16], [11.677, 5.046, 5.94], [9.657, 4.035, 4.894], [9.355, 5.37, 1.54], [10.352, 4.496, 10.583], [12.106, 9.289, 9.334]], "Ge": [[12.273, 13.391, 12.443], [11.591, 7.839, 11.327], [9.161, 1.333, 13.787], [2.695, 1.094, 13.078], [5.524, 12.354, 13.827], [4.12, 11.538, 7.27], [6.758, 7.598, 9.524], [4.226, 1.685, 8.199], [3.08, 8.504, 2.887], [12.512, 10.43, 0.11], [7.32, 3.354, 8.627], [5.627, 6.473, 0.881], [9.571, 12.477, 5.876], [12.711, 4.036, 2.616], [7.146, 4.467, 1.13], [1.764, 10.178, 10.016], [2.305, 9.834, 13.563], [6.117, 9.935, 13.597], [5.123, 1.471, 1.813], [1.183, 6.067, 4.772], [10.326, 1.592, 7.942], [6.952, 9.812, 8.149], [1.759, 10.448, 7.027], [3.607, 0.536, 5.107], [10.357, 3.368, 2.605], [4.794, 4.969, 8.872], [11.628, 12.157, 3.452], [13.311, 3.232, 6.077], [5.857, 1.521, 11.423], [11.409, 8.192, 3.475], [13.811, 2.198, 0.061], [3.176, 11.849, 0.521], [4.382, 7.381, 6.144]], "Se": [[7.991, 3.388, 13.261], [4.209, 2.677, 14.086], [6.589, 4.762, 10.479], [12.732, 4.584, 10.036], [13.893, 2.348, 3.89], [3.257, 3.351, 9.65], [1.351, 11.898, 5.087], [6.471, 3.078, 2.97], [11.964, 12.712, 5.743], [3.923, 13.989, 11.432], [0.295, 11.605, 8.63], [13.616, 4.596, 0.53], [4.124, 2.661, 6.015], [11.956, 9.09, 5.705], [3.053, 0.997, 2.858], [5.538, 9.614, 6.057], [7.474, 6.604, 7.304], [1.033, 2.454, 12.09]], "Te": [[8.147, 9.901, 11.9], [11.537, 1.824, 12.495], [6.567, 13.408, 1.924], [0.283, 7.954, 9.227], [4.19, 10.899, 2.735], [9.163, 11.232, 3.57], [5.475, 11.496, 9.531], [12.922, 1.482, 7.976], [8.961, 1.005, 5.753], [11.045, 8.104, 13.928], [11.52, 12.492, 10.124], [1.087, 4.774, 7.013], [8.937, 6.455, 3.926], [7.514, 13.564, 12.379], [9.296, 14.066, 9.714], [1.375, 7.948, 0.983], [13.416, 10.423, 2.611], [3.896, 7.397, 8.924], [4.314, 6.501, 12.709], [2.759, 4.805, 3.053], [2.447, 13.862, 8.469], [5.572, 13.119, 5.707]]}}, "structure_as_vasp_had_left_it": {"cubic_cell_side_angstrom": 14.113, "positions_angstrom": {"As": [[11.785, 13.968, 1.814], [0.424, 10.521, 12.126], [6.481, 1.06, 8.95], [12.845, 6.091, 3.983], [8.525, 7.611, 13.198], [9.751, 8.827, 6.572], [10.97, 7.426, 8.258], [0.597, 12.99, 12.195], [2.083, 8.342, 5.15], [1.412, 0.04, 6.006], [6.205, 4.651, 6.817], [13.679, 6.323, 11.382], [9.568, 1.03, 2.181], [10.866, 12.382, 0.132], [4.262, 9.043, 12.196], [1.418, 13.579, 0.393], [9.674, 6.807, 10.303], [9.216, 10.88, 7.849], [7.209, 8.36, 1.062], [9.698, 3.933, 8.268], [4.628, 6.576, 3.132], [11.668, 5.093, 5.927], [9.655, 4.025, 4.915], [9.333, 5.388, 1.568], [10.389, 4.457, 10.597], [12.153, 9.271, 9.459]], "Ge": [[12.256, 13.368, 12.475], [11.644, 7.766, 11.403], [9.158, 1.32, 13.801], [2.683, 1.082, 13.083], [5.523, 12.364, 13.82], [4.118, 11.565, 7.262], [6.765, 7.63, 9.535], [4.225, 1.704, 8.19], [3.076, 8.504, 2.856], [12.511, 10.443, 0.09], [7.333, 3.359, 8.633], [5.628, 6.466, 0.856], [9.56, 12.465, 5.913], [12.692, 4.072, 2.61], [7.147, 4.458, 1.107], [1.834, 10.203, 9.989], [2.318, 9.839, 13.532], [6.137, 9.944, 13.59], [5.132, 1.458, 1.803], [1.163, 6.084, 4.748], [10.335, 1.599, 7.93], [6.947, 9.821, 8.142], [1.749, 10.478, 6.975], [3.613, 0.552, 5.098], [10.344, 3.376, 2.614], [4.811, 4.984, 8.873], [11.601, 12.152, 3.475], [13.311, 3.279, 6.071], [5.837, 1.548, 11.425], [11.394, 8.321, 3.555], [13.819, 2.202, 0.079], [3.175, 11.849, 0.505], [4.399, 7.392, 6.117]], "Se": [[8.008, 3.381, 13.25], [4.212, 2.662, 14.085], [6.595, 4.762, 10.489], [12.773, 4.555, 10.039], [13.896, 2.392, 3.881], [3.25, 3.373, 9.64], [1.33, 11.958, 5.055], [6.465, 3.079, 2.957], [11.956, 12.718, 5.762], [3.914, 13.994, 11.43], [0.296, 11.587, 8.616], [13.587, 4.609, 0.508], [4.139, 2.683, 6.002], [12.03, 9.103, 5.801], [3.057, 0.982, 2.841], [5.557, 9.632, 6.038], [7.514, 6.61, 7.328], [1.026, 2.46, 12.109]], "Te": [[8.209, 9.92, 11.938], [11.541, 1.799, 12.517], [6.58, 13.398, 1.917], [0.327, 7.945, 9.29], [4.189, 10.901, 2.723], [9.151, 11.184, 3.614], [5.494, 11.538, 9.518], [12.934, 1.504, 7.958], [8.958, 0.99, 5.748], [11.084, 8.077, 14.0], [11.519, 12.49, 10.135], [1.095, 4.802, 6.999], [8.847, 6.412, 3.965], [7.509, 13.589, 12.369], [9.31, 14.089, 9.714], [1.368, 7.961, 0.944], [13.377, 10.394, 2.631], [3.93, 7.426, 8.913], [4.313, 6.5, 12.695], [2.73, 4.804, 3.023], [2.446, 13.882, 8.458], [5.578, 13.14, 5.695]]}}, "notes_on_the_results": {"why_null": "Values of youngs_modulus_gpa, bulk_modulus_gpa and shear_modulus_gpa that aren't known to be sound are left out."}, "run_times": ["melt and quench on a learned NEP in LAMMPS, and an anneal on PET-MAD-S 1.6, 6 runs (96 to 101 atoms): 998 to 1,071 s each on 4 vCPUs (AMD EPYC).", "r²SCAN+rVV10 relaxation in our DFT code, 6 runs (96 to 101 atoms): 98 to 250 s each on 8 vCPUs (AMD EPYC, Intel Xeon).", "r²SCAN optical spectrum and HSE06 levels in our DFT code, 6 runs (96 to 101 atoms): 125 to 205 s each on 16 vCPUs (AMD EPYC)."]}